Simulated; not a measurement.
{"formula": "TaFe4Co", "space_group": "F-43m", "property": "optical response and colour of a metal", "method": {"name": "r²SCAN", "program": "dft", "known_error": "In our tests on 21 metals, its reflectance near 633 nm missed the measured one by 4 percentage points in the median, but by 19 to 28 in copper, TiN and AuAl₂, and in an earlier test by 38 in VN."}, "notes": ["The spectrum is that of independent particles, without local fields or spin–orbit coupling. The free electrons' damping isn't calculated, but taken as 0.1 eV. The transitions between bands are smeared by 0.1 eV, and their lifetimes, which would smooth peaks and dips, are left out.", "A reflectance is a flat surface's at normal incidence, and the colour is that of its mirror reflection in daylight. They and ε are means over polarisations. The film is free-standing and has that mean ε, and the sunlight is AM1.5G. The sphere is far smaller than the wavelength, and a value for a range is a mean over photon energy. The dip is the lowest clear local minimum from 390 to 750 nm, and its place is only rough.", "These are the figures of the magnetic order that is given, and can change much with that order. The plasma energy and colour can be far off if the moments are false.", "The lowest plasmon is taken as the first energy at which ε₁ rises through zero with an ε₂ under 2, or under 5 if that zero is sharp. The strongest peak of energy loss can lie far higher. Over 8 eV ε₁ often grazes zero, so the plasmon can be many eV wide, and another zero could have counted. Its energy hasn't been tested against measurement.", "The remaining notes are on the crystal's structure and ground state.", "r²SCAN puts the magnetic metals Cr, Fe and Co too low in energy beside many of their compounds, so one that has been made can seem unstable, most of all where that element is among its competing phases.", "r²SCAN can give a metal moments that are too large, or that the real one lacks, and can choose the wrong order."], "values": {"unscreened_plasma_energy_of_free_electrons_eV": 3.15, "lowest_plasmon_eV": 9.56, "interband_onset_eV": null, "reflectance_percent": {"450 nm": 51, "550 nm": 62, "633 nm": 59, "650 nm": 60}, "permittivity_at_633_nm": {"ε1": 0.19, "ε2": 28}, "dip_in_reflectance": {"wavelength_nm": 410, "reflectance_percent": 50}, "interband_ε2": {"0.5 eV": 65, "0.75 eV": 63, "1 eV": 42, "1.25 eV": 39, "1.5 eV": 38, "2 eV": 29, "3 eV": 17, "5 eV": 10}, "colour_CIELAB": {"L*": 82, "a*": -4, "b*": 8, "C*": 9}, "sunlight_absorbed_by_an_opaque_piece_percent": 39, "daylight_through_a_10_nm_film_percent": 17, "absorption_of_a_small_sphere_in_water_um2_per_um3": {"400 to 700 nm": 13, "700 to 1350 nm": 3.7}, "mean_interband_ε2_from_800_to_2500_nm": 47}, "structure": {"cell": {"a": 6.697}, "sites": [["Ta", "4a", 0, 0, 0], ["Fe", "16e", 0.6249, 0.6249, 0.6249], ["Co", "4c", 0.25, 0.25, 0.25]], "relaxed_in": "r²SCAN", "starting_structure": "a calculated one from the Alexandria database"}, "ground_state": {"method": "r²SCAN", "program": "dft", "energy_above_hull_meV_per_atom": 159, "magnetic_order": "ferrimagnetic"}, "notes_on_the_results": {"notes": ["The mean ε₁ first rises through zero at 0.59 eV, but with an ε₂ of 60 that is too damped to count as a plasmon. The lowest zero that is sharp, or has little loss, is the plasmon at 9.56 eV.", "The mean ε₂ of the transitions between bands is already over 1 at 0.3 eV, the lowest energy that is looked at, so no onset is given. A clear window, in which it stays under 1 just above the plasmon, is looked for only where the plasmon lies under 5 eV.", "The absorption of a small sphere of it in water has no strong, clear peak between 0.5 and 5 eV, but rises to 48 μm² per μm³ by 5 eV. The sphere's plasmon needs ε₁ near −3.5 and a small ε₂."]}, "run_times": {"this_property": ["r²SCAN single point with independent-particle optics (6 atoms, 11×11×11 k-mesh, 108 bands, k·p interpolation between the k-points, spin-polarised): 2.2 min on 4 vCPUs (Intel Xeon)."]}}